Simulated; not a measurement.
{"formula": "YAu3", "space_group": "Pmmn", "property": "relaxed structure and ground state", "method": {"name": "r²SCAN", "program": "VASP 6.6.1", "in_general": "The crystal is relaxed with density functional theory in VASP, a plane-wave PAW code, using r²SCAN, a meta-GGA functional, with spin. DFT starts from a learned potential's guess (PET-MAD or PET-OMat) where that lies near the starting structure, and from the starting structure too where the guess goes far. A few collinear magnetic orders are tried wherever a moment survives, and the relaxation keeps the starting symmetry unless such an order lowers it. All this is at 0 K, for perfectly ordered crystals, without zero-point energy, spin–orbit coupling, a Hubbard U or long-range dispersion forces. VASP gives the energies, forces and stresses, and our own optimiser moves the atoms and the cell, with the stress corrected for the finite cutoff."}, "values": {"volume_Å3_per_atom": 19.84, "density_g_per_cm3": 14.22, "formation_energy_eV_per_atom": -0.76, "cohesive_energy_eV_per_atom": 4.34, "band_gap_eV": 0.0, "magnetic_order": "none"}, "structure": {"origin_choice": 2, "cell": {"a": 5.023, "b": 6.202, "c": 5.097}, "sites": [["Y", "2a", 0.25, 0.25, 0.1567], ["Au", "2b", 0.25, 0.75, 0.1685], ["Au", "4e", 0.25, 0.5086, 0.6614]], "relaxed_in": "r²SCAN", "starting_structure": "a calculated one from the Materials Project", "before_relaxation": {"space_group": "Pmmn", "origin_choice": 2, "cell": {"a": 5, "b": 6.228, "c": 5.103}, "sites": [["Y", "2a", 0.25, 0.25, 0.1555], ["Au", "2b", 0.25, 0.75, 0.1691], ["Au", "4e", 0.25, 0.5077, 0.6614]]}}, "notes_on_the_results": {"notes": ["Relaxed YAu₃: space group Pmmn, 8 atoms in the primitive cell, 19.84 Å³ per atom, 14.22 g/cm³", "Neighbours: Y has 12 Au at 2.99 to 3.10 Å [anticuboctahedron]. Au1 has 8 Au (2 at 2.92, 2 at 2.99 and 4 at 3.10 Å) and 4 Y (2 at 3.01 and 2 at 3.10 Å) [anticuboctahedron]. Au2 has 8 Au at 2.92 to 3.21 Å and 4 Y (1 at 2.99, 1 at 3.03 and 2 at 3.07 Å) [anticuboctahedron].", "Formation energy: −0.760 eV per atom, from hcp Y (space group P6_3/mmc, ferromagnetic in r²SCAN, unlike the real metal; the moments lower it by about 40 meV per atom) and fcc Au (space group Fm-3m).", "Cohesive energy: 4.34 eV per atom, from free atoms. The elements' own are Y 4.13, Au 3.39.", "Magnetism: no moments. No lower state came from starting with parallel spins.", "Band gap (r²SCAN): none, so it is a metal. The density of states at the Fermi level, averaged over about 0.1 eV, is 0.33 per eV per atom."]}, "run_times": {"this_calculation": ["VASP, r²SCAN single point, 3 runs (8 atoms, light settings): from 2.6 min (150 k-points) to 7.3 min (150 k-points, spin-polarised) on 4 vCPUs (AMD EPYC), summing to 13 min.", "VASP, r²SCAN single point (8 atoms, 300 k-points): 2.9 min on 16 vCPUs (Intel Xeon).", "The learned potential PET-OMat, finite-difference Hessian to precondition DFT's relaxation, 2 runs (8 atoms): 8 to 9 s each on 4 vCPUs (AMD EPYC).", "VASP, r²SCAN relaxation, 2 runs (8 atoms): 4.2 min (120 k-points, 4 steps) and 6.8 min (300 k-points, 3 steps) on 16 vCPUs (Intel Xeon).", "VASP, r²SCAN single point with band energies (8 atoms, 300 k-points, bands at 148 k-points): 6.2 min on 16 vCPUs (AMD EPYC).", "Together these used 6.2 vCPU-hours."]}}